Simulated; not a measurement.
{"formula": "Fe3PdPt2", "space_group": "Imma", "property": "magnetic moments under pressure", "method": {"name": "r²SCAN, from cells of slightly less and more volume with the shape and atoms relaxed, at 0 K", "program": "dft", "known_error": "In our tests of r²SCAN on three strongly magnetic metals, the net moment's fall with pressure was within 12% of the measured one in two of them, but three times too small in YFe₂, and in 29 crystals whose d ln m/d ln V was 1 or more, another meta-GGA found no magnetic order in half, and typically differed by a factor of two in the rest."}, "notes": ["The values leave out spin–orbit coupling.", "The remaining notes are on the crystal's structure and ground state.", "r²SCAN puts the magnetic metals Cr, Fe and Co too low in energy beside many of their compounds, so one that has been made can seem unstable, most of all where that element is among its competing phases.", "r²SCAN can give a metal moments that are too large, or that the real one lacks, and can choose the wrong order."], "values": {"log_moment_slope_with_log_volume": 0.38, "hydrostatic_bulk_modulus_GPa": 204}, "structure": {"cell": {"a": 3.863, "b": 7.436, "c": 11.56}, "sites": [["Fe", "4a", 0, 0, 0], ["Fe", "8h", 0, 0.0012, 0.3337], ["Pd", "4e", 0, 0.25, 0.8317], ["Pt", "4e", 0, 0.25, 0.1659], ["Pt", "4e", 0, 0.25, 0.5026]], "relaxed_in": "r²SCAN", "starting_structure": "a calculated one from the Alexandria database"}, "ground_state": {"method": "r²SCAN", "program": "dft", "energy_above_hull_meV_per_atom": 5, "magnetic_order": "ferromagnetic"}, "notes_on_the_results": {"notes": ["With 2% less and more volume (steps of 0.02 in ln V), and the shape and atoms relaxed, in the same magnetic order, the pressure changes by +4.28 and −3.87 GPa, which is a bulk modulus of 204 GPa. Each 1% of volume changes a by 0.35%, b by 0.31% and c by 0.34%.", "The integral of the spin density's size, which is 1.94 μB per atom, changes by −0.77% when squeezed and by +0.74% when stretched, so d ln m/d ln V is 0.38. The net moment changes by −0.073 and +0.071 μB per formula unit."]}, "run_times": {"this_property": ["r²SCAN relaxation in a fixed cell, 6 runs (12 atoms, 540 k-points, spin-polarised): from 18 s (2 steps) to 90 s (3 steps) on 16 vCPUs, summing to 5.5 min."]}}